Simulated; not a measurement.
{"step": "SiH3CH3* → SiH2CH3* + H*", "covered_by": "F*, 12 in the cell, or 12.3 a nm²", "face": "CsCl-type RuSi(110)", "about": "Part of a network of reactions for the thermal atomic layer deposition of RuSi on itself. The slab was cut from the crystal at rev-vdW-DF2's lattice (a = 2.931 Å), and is 6.3 Å thick, with its lowest 50% of atoms held and Ru and Si outermost. In rev-vdW-DF2 it had the lowest surface energy of 8 endings of 5 low-index faces that aren't polar, each in its smallest cell, at chemical potentials midway between those of the film's equilibria with its two neighbouring solids. In rev-vdW-DF2's tests of this slab with Cl, CO and an adatom, a finer k-mesh than the energies' moved an energy of adsorption by up to 0.03 eV (1.5%), a wider cell (where the site was the same) by 0.02 eV (1.1%), and more held layers by 0.04 eV (2.2%), where the percentages are of those energies' mean size. The film is taken to be this form of the crystal, though it may grow in another, or be amorphous.", "method": "Plane-wave PAW DFT in our DFT code. rev-vdW-DF2 made the structures and vibrations, from starts that learned potentials proposed, and r²SCAN+rVV10, optB88-vdW and RPBE are single points on those structures. optB88-vdW is close kin to rev-vdW-DF2, so their agreement shows little. RPBE has no dispersion, so it binds large fragments too weakly, to the slab and to each other. A star marks what is adsorbed. Energies are electronic, with no zero-point energy unless they say so. PET-MAD ran with D3 dispersion. The slab is Ru32Si32, with its lowest 32 atoms held, in a cell of 0.97 nm² by 25 Å, with a dipole correction. Its k-mesh is 2×2 shifted for structures and 3×3 for energies, which are extrapolated from a Gaussian smearing of 0.2 eV. Each energy had a search for lower electronic states. rev-vdW-DF2's also tested for a magnet, and the other methods have spin only where it found one. In a bond or a structure the slab's atoms are marked (s) and the layer's (l), and z is from the slab's highest atom under the layer alone. Atoms count as bonded within 1.22 times the sum of their covalent radii plus 0.1 Å, and hollows of different stacking aren't told apart. Wavenumbers are with the slab held still, so by the reduced mass the stretch of a bond to one of its atoms is too low, by up to about half where that atom is much the lighter. The layer is held still too, so the stretch of a heavy atom's bond to one of its light atoms can be several times too low. The layer's copies are spectators, and whatever the equation names is added to them. Every structure has that same count, which stay whole on the slab but are arranged anew, and its energy is taken against the layer alone, as its own search arranged it, which needn't be the lowest way. What is added can squeeze the spectators into the rest of a small cell, which can cost more than on a wide face at this coverage. Only a metal atom that is added, bare or in a complex, may bond to spectators, and not if one of its ligands is their like. Any other bond to one counts as another species, and so as another step. Whether such a layer would form, or last at a process's temperature, isn't tested here. Each reactant and product is at its lowest found, in a cell of its own with the whole layer. But SiH3CH3* was sought by landing the free molecule, so a lower form may lie behind a barrier. A path may pass through such a form, and the values still count from the given one.", "the_layer_alone_in_rev-vdW-DF2": {"copies_by_their_bonds": {"F to 1 Si": 10, "F to 1 Ru and 1 Si": 2}, "it_rebuilds_the_face": "It moves atoms of the slab by up to about 1.7 Å."}, "search": "The learned potential PET-MAD began 18 scans and 40 guesses with the bonds half made, tried tops in 32 further arrangements of the spectators, and refined the lowest.", "known_errors": ["Against 15 barriers of small molecules on Ru, Rh, Ir and NiAl, derived from measurements (three are those of functionals that match molecular beams, one of them RPBE), the mean absolute error was 0.41 eV (46% of the mean size) in rev-vdW-DF2, 0.50 (55%) in r²SCAN+rVV10, 0.35 (39%) in optB88-vdW and 0.16 (18%) in RPBE. On average rev-vdW-DF2 put the 7 from the gas 0.56 eV (77%) too low, the 5 splittings on the surface 0.29 eV (31%) too low and the 3 recombinations 0.28 eV (22%) too high. In rev-vdW-DF2, 29 differences between them of over 0.2 eV (0.87 on average) were 58% off, and 86% had the right sign. So rev-vdW-DF2 missed our pass mark (0.2 eV and 25%, with differences under 50% off and 85% right in sign). RPBE met it. Trends between faces are barely tested. No measured case had a halogen, a precursor or a large ligand, or was on Mo or a silicide.", "That check is of clean faces. Among spectators only two values were checked, water's binding among O on Ru and CO's barrier to burning among O on Rh (with 0.44 of a layer, against the measured 0.5), and the mean absolute error was 0.18 eV (20% of the mean size) in rev-vdW-DF2, 0.33 (37%) in r²SCAN+rVV10, 0.18 (21%) in optB88-vdW and 0.27 (30%) in RPBE. These are too few for a pass.", "A lower arrangement may exist. A fragment that is no step's reactant has seldom had such a start.", "Of 161 random states and tops on covered faces, a search twice as long from another seed found one lower by over 0.1 eV for 29 (18%), by 1.12 eV at most, and only a higher one for 25. It found one for 1 of the 2 that had none.", "In 14 random cases with no spin in the narrower cells, VASP's r²SCAN+rVV10 gave the saddles' heights over their two ends within 0.008 eV of this program's on average (1.0% of their mean size), and 0.04 eV at worst."], "outcome": "Its barrier is unknown, which doesn't show that the step is slow. At the top that was found, a spectator had reacted or been pushed off, or an atom of the slab had left its site. That may mean that the layer leaves it no room or reacts with it, or only that the search failed.", "reaction_energy_eV": {"covered": {"r²SCAN+rVV10": -0.58, "optB88-vdW": -0.86, "RPBE": -0.89, "signs": "agree"}, "clean": {"rev-vdW-DF2": 0.02, "r²SCAN+rVV10": 0.06, "optB88-vdW": -0.01, "RPBE": 0.04}}, "doubts": ["Some of these results are doubtful; see the notes after them."], "notes_on_the_results": {"doubts": ["SiH3CH3*, with the layer, moves an atom of the slab by about 2.15 Å, so it doesn't simply lie on the face as that was cut.", "In rev-vdW-DF2 3 of 5 starts of SiH3CH3* didn't stay as they were. The lowest of those moved an atom of the surface by 2.3 Å, 0.49 eV below the given state, which may be short-lived.", "On PET-MAD 18 of 112 starts of SiH3CH3* broke up, so it may split where it reaches the slab, as most of those starts put it in a ready hole in the layer. Its state is only the lowest that stayed whole.", "On PET-MAD 20 of 40 starts of SiH3CH3* on the clean face broke up, so it may split as it lands. Its state is only the lowest that stayed whole.", "SiH2CH3*, with the layer, moves an atom of the slab by about 2.11 Å, so it doesn't simply lie on the face as that was cut.", "In rev-vdW-DF2 1 of 4 starts of SiH2CH3* didn't stay as they were. The lowest of those moved an atom of the surface by 2.3 Å, 0.05 eV above the given state.", "H*, with the layer, moves an atom of the slab by about 2.11 Å, so it doesn't simply lie on the face as that was cut.", "In rev-vdW-DF2 2 of 5 starts of H* didn't stay as they were. The lowest of those moved an atom of the surface by 2.4 Å, 0.26 eV above the given state."]}, "run_times": ["a search for a fragment's layers with the learned potential PET-MAD (84 atoms): 1,757 s on 16 vCPUs (AMD EPYC).", "anneals by molecular dynamics, and relaxations with a learned potential, and not DFT (76 atoms): 115 s on one shared H100.", "relaxations with a learned potential, and not DFT (76 atoms): 3 s on one shared H100.", "rev-vdW-DF2 relaxation of a slab in our DFT code, 4 runs (76 atoms): 64 to 122 s each on 16 vCPUs (AMD EPYC).", "rev-vdW-DF2 single point on a slab in our DFT code, with a search for lower electronic states, 3 runs (76 to 84 atoms): 27 to 317 s each on 16 vCPUs (AMD EPYC, Intel Xeon).", "a search for a fragment's poses with the learned potential PET-MAD (72 atoms): 350 s on 16 vCPUs (AMD EPYC).", "a search for a step's saddles with the learned potential PET-MAD, 2 runs (72 to 84 atoms): 666 to 843 s each on 16 vCPUs (AMD EPYC, Intel Xeon).", "a search for a fragment's poses among spectators with the learned potential PET-MAD (84 atoms): 1,528 s on 16 vCPUs (Intel Xeon).", "rev-vdW-DF2 search for a saddle and its ends in our DFT code, with the learned potential PET-MAD choosing the steps (84 atoms): 403 s on 16 vCPUs (AMD EPYC).", "r²SCAN+rVV10 single point on a slab in our DFT code, with a search for lower electronic states, 2 runs (76 to 84 atoms): 108 to 138 s each on 16 vCPUs (AMD EPYC).", "optB88-vdW single point on a slab in our DFT code, with a search for lower electronic states, 2 runs (76 to 84 atoms): 39 to 72 s each on 16 vCPUs (AMD EPYC, Intel Xeon).", "RPBE single point on a slab in our DFT code, with a search for lower electronic states, 2 runs (76 to 84 atoms): 33 to 59 s each on 16 vCPUs (AMD EPYC, Intel Xeon).", "rev-vdW-DF2 force constants of an adsorbate by finite differences in our DFT code, 2 runs (84 atoms): 323 to 386 s each on 16 vCPUs (AMD EPYC, Intel Xeon)."]}